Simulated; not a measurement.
{"formula": "LiAgHgCl4", "space_group": "Imma", "property": "spin–orbit splittings at the band edges", "method": {"name": "r²SCAN with spin–orbit coupling", "program": "dft", "known_error": "In our tests on 11 semiconductors with no atom heavier than tellurium, r²SCAN's split-off energies were typically 5% under the measured ones (in Carrier and Wei, arXiv:cond-mat/0403409), while its gaps are usually too narrow, and its spin splittings have had only one test against measurement (Sakano et al., arXiv:1205.3005)."}, "notes": ["The bands, and so the gap, were made self-consistent with spin–orbit coupling, with no atom moved.", "The crystal has an inversion, which with time reversal keeps every level twofold, so no band's spins are split.", "The remaining notes are on the crystal's structure and ground state.", "r²SCAN puts Cu's and Ag's filled d levels too high, so such a compound's gap is typically 1 to 2 eV too narrow, and can close."], "values": {"r²SCAN_gap_without_the_coupling_eV": 1.47, "r²SCAN_gap_with_the_coupling_eV": 1.44, "valence_top_at": "Γ", "conduction_bottom_at": "Γ", "valence_spin_splitting_meV": 0, "valence_spin_splitting_coefficient_α_eV_Å": 0, "conduction_spin_splitting_meV": 0, "conduction_spin_splitting_coefficient_α_eV_Å": 0}, "structure": {"cell": {"a": 7.656, "b": 7.849, "c": 11.078}, "sites": [["Li", "4a", 0, 0, 0], ["Ag", "4c", 0.25, 0.25, 0.25], ["Hg", "4e", 0, 0.25, 0.629], ["Cl", "8h", 0, 0.0066, 0.2319], ["Cl", "8i", 0.2302, 0.25, 0.0024]], "relaxed_in": "r²SCAN", "starting_structure": "a calculated one from the Alexandria database"}, "ground_state": {"method": "r²SCAN", "program": "dft", "energy_above_hull_meV_per_atom": 28, "magnetic_order": "none"}, "notes_on_the_results": {"notes": ["Without the coupling, neither edge is a threefold level that lies clear of the other bands, so no split-off energy is given."]}, "run_times": {"this_property": ["r²SCAN+SOC single point with band energies (14 atoms, 3×3×3 k-mesh, with a search for the band edges over many further k-points): 23 s on 16 vCPUs (Intel Xeon)."]}}